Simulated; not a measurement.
{"formula": "CdGa4Sb4S", "space_group": "R3m", "property": "Seebeck coefficient against doping and temperature", "of": {"carriers": "electrons"}, "method": {"name": "Boltzmann equation at a constant relaxation time, on HSE06's bands with spin–orbit coupling, as our own script fitted them to its levels and r²SCAN's", "program": "The DFT code and BoltzTraP2 26.3.1", "known_error": "In our tests on 16 doped crystals with gaps under 1 eV in r²SCAN, it missed 66 measured coefficients by 20 μV/K in the median, and nine in ten by under 70. Our checks add no k-points between the lines that a note describes, so a value can occasionally be off by several times what they show, above all where many bands cross near an edge, as in a supercell."}, "notes": ["Each mass is that of one parabolic band with as many electrons and the same conductivity or Seebeck coefficient. Those are of the electrons alone, and count the undoped crystal's own among them.", "The values without an axis are for grains of all orientations side by side.", "While one sign of carrier conducts, the coefficient depends on how the relaxation time changes with energy, and not on its length. The second set of values has scattering in proportion to the density of states, which in doped crystals missed measurements by more, nearly always falling short, and sometimes had the wrong sign.", "Doping only moves the Fermi level in the static crystal's bands, which is crude at 10²¹ per cm³. Phonon drag and polarons are left out, and whether the crystal can be so doped or so heated isn't calculated.", "The remaining notes are on the crystal's structure and ground state.", "The ground state's two gaps alone don't show whether spin–orbit coupling has inverted the bands.", "With spin–orbit coupling a gap in r²SCAN+rVV10 is usually too narrow, unless the bands are inverted, so it needn't be nearer the real one than the gap without."], "caution": "Some of these results are doubtful; see the notes after them.", "values": {"net_doping_per_cm3": [1e+18, 1e+19, 1e+20, 1e+21], "seebeck_coefficient_microvolt_per_K": {"300 K": [-174, -61, -48, null], "600 K": [-276, -128, -102, null], "900 K": [-330, -207, -152, null]}, "seebeck_coefficient_with_scattering_by_density_of_states_microvolt_per_K": {"300 K": [-115, -11, 16, null], "600 K": [-196, -42, 9, null], "900 K": [-246, -85, 1, null]}, "seebeck_coefficient_by_axis_microvolt_per_K": {"a": {"300 K": [-174, -65, -45, null], "600 K": [-281, -138, -98, null], "900 K": [-328, -218, -151, null]}, "c": {"300 K": [-174, -53, -60, null], "600 K": [-265, -106, -117, null], "900 K": [-337, -179, -156, null]}}, "conductivity_over_relaxation_time_1e18_per_ohm_m_s": {"300 K": [0.3, 2.1, 11, null], "600 K": [0.24, 1.9, 11, null], "900 K": [0.21, 1.6, 11, null]}, "conductivity_over_relaxation_time_by_axis_1e18_per_ohm_m_s": {"a": {"300 K": [0.3, 2.1, 14, null], "600 K": [0.25, 2.0, 14, null], "900 K": [0.23, 1.8, 13, null]}, "c": {"300 K": [0.31, 2.1, 5.8, null], "600 K": [0.24, 1.7, 6.9, null], "900 K": [0.19, 1.4, 7.4, null]}}, "undoped_seebeck_coefficient_microvolt_per_K": {"300 K": -300, "600 K": -192, "900 K": -160}, "undoped_seebeck_coefficient_with_scattering_by_density_of_states_microvolt_per_K": {"300 K": -845, "600 K": -434, "900 K": -293}, "undoped_seebeck_coefficient_by_axis_microvolt_per_K": {"a": {"300 K": -87, "600 K": -78, "900 K": -86}, "c": {"300 K": -1030, "600 K": -574, "900 K": -426}}, "undoped_conductivity_over_relaxation_time_1e18_per_ohm_m_s": {"300 K": 1.5e-05, "600 K": 0.0081, "900 K": 0.083}, "undoped_conductivity_over_relaxation_time_by_axis_1e18_per_ohm_m_s": {"a": {"300 K": 1.7e-05, "600 K": 0.0094, "900 K": 0.098}, "c": {"300 K": 1e-05, "600 K": 0.0056, "900 K": 0.054}}, "undoped_carriers_of_each_sign_per_cm3": {"300 K": 30000000000000.0, "600 K": 2.2e+16, "900 K": 3e+17}, "fermi_level_above_the_conduction_band_bottom_eV": {"300 K": [0.03, 0.17, 0.45, null], "600 K": [-0.02, 0.14, 0.42, null], "900 K": [-0.11, 0.09, 0.38, null]}, "conductivity_mass_in_electron_masses": {"300 K": [0.093, 0.13, 0.26, null], "600 K": [0.12, 0.15, 0.25, null], "900 K": [0.15, 0.17, 0.25, null]}, "seebeck_mass_in_electron_masses": {"300 K": [0.076, 0.097, 0.35, null], "600 K": [0.091, 0.11, 0.4, null], "900 K": [0.13, 0.16, 0.45, null]}, "highest_power_factor_over_relaxation_time_1e10_W_per_m_K2_s": {"300 K": 5.6, "600 K": 21, "900 K": 43}, "doping_at_that_power_factor_per_cm3": {"300 K": 1e+20, "600 K": 2e+20, "900 K": 2e+20}, "seebeck_coefficient_at_that_power_factor_microvolt_per_K": {"300 K": -60, "600 K": -105, "900 K": -139}, "with_a_coefficient_of_at_least_100_microvolt_per_K": {"highest_power_factor_over_relaxation_time_1e10_W_per_m_K2_s": {"300 K": 0.96}, "doping_at_that_power_factor_per_cm3": {"300 K": 2e+18}, "seebeck_coefficient_at_that_power_factor_microvolt_per_K": {"300 K": -134}}, "gap_of_these_bands_eV": 0.55}, "structure": {"cell": {"a": 4.289, "c": 52.38}, "sites": [["Cd", "3a", 0, 0, 0], ["Ga", "3a", 0, 0, 0.1961], ["Ga", "3a", 0, 0, 0.3946], ["Ga", "3a", 0, 0, 0.5969], ["Ga", "3a", 0, 0, 0.7952], ["Sb", "3a", 0, 0, 0.1455], ["Sb", "3a", 0, 0, 0.5463], ["Sb", "3a", 0, 0, 0.7446], ["Sb", "3a", 0, 0, 0.9471], ["S", "3a", 0, 0, 0.3504]], "relaxed_in": "r²SCAN+rVV10", "starting_structure": "a calculated one, made by putting other elements into a structure from the Materials Project or the Crystallography Open Database and relaxing it with the learned potential PET-OMat"}, "ground_state": {"method": "r²SCAN+rVV10", "program": "dft", "energy_above_hull_meV_per_atom": 8, "magnetic_order": "none"}, "notes_on_the_results": {"notes": ["The bands are r²SCAN's, corrected by a fit to HSE06's own levels at 34 k-points. Near the edges the fit misses a point that is left out of it by about 3 meV, on average.", "The bands have a gap of 0.55 eV, against a gap of 0.22 eV in r²SCAN with spin–orbit coupling. HSE06 was made self-consistent on a thin k-mesh, which can widen a narrow gap by about 0.05 eV.", "The sums count the calculated bands' states within 1.2 eV of the band edges, with BoltzTraP2's limit on the Fermi function's argument (fd._FD_XMAX) set to 60. For the second set, our script finds the mean squared velocity at each energy in bins of 0.005 meV, on up to eight randomly shifted k-meshes.", "BoltzTraP2 interpolated the bands from 377 k-points that symmetry leaves distinct, and misses further points near the edges by about 1 meV. The crystal's lattice planes lie up to 17.5 Å apart, so each k-point near a band edge was put on a line of 16 across the zone, at right angles to those planes. As a check, the sums were repeated with lines of half as many, and with a Fourier series that is smoother from one line to the next, each time with other random shifts. That changes the given tables of Seebeck coefficients and conductivities by 4% or less, with a coefficient's size taken as at least 86 μV/K and at most 500.", "The undoped crystal's own electrons and holes change the coefficient by 10 μV/K or more up to 10¹⁸ per cm³ at 900 K, and the second set's often at heavier doping and lower temperature too. Those values hang on the gap, and on giving electrons and holes the same relaxation time.", "The undoped values hang on the gap, and the coefficient above all on the assumption that electrons and holes have the same relaxation time. At 300 and 600 K they hold only for a perfect crystal, since a real one's defects can outnumber so few carriers.", "A null Seebeck coefficient at one doping is where the Fermi level would lie over 0.5 eV beyond the gap, which wasn't calculated.", "The highest power factor is sought among the dopings of 10¹⁷ to 10²¹ per cm³ that give the coefficient the carriers' own sign, and leave the Fermi level within 0.5 eV of the gap. At 300, 600 and 900 K it is still rising at one of those limits. At 300 K its coefficient is under 100 μV/K in size, so the carriers' own conduction of heat would leave a poor thermoelectric.", "The remaining notes are on the crystal's structure and ground state.", "In r²SCAN+rVV10, a gap as narrow as this crystal's is often half the real one, or less."]}, "run_times": {"this_property": ["r²SCAN single point, 2 runs (10 atoms): 12 s (49 k-points) and 20 s (169 k-points) on 4 vCPUs (AMD EPYC).", "r²SCAN single point with band energies, 2 runs (10 atoms, 100 k-points): 14 s (bands at 8 k-points) and 33 s (bands at 55 k-points) on 4 vCPUs (AMD EPYC).", "r²SCAN+SOC single point with band energies, 11 runs (10 atoms, 100 k-points): from 17 s (bands at 4 k-points) to 4.4 min (bands at 99 k-points) on 16 vCPUs, summing to 16 min.", "Gaussian-process model of a hybrid's correction to the bands, 3 runs: 1 to 2 s each on 4 vCPUs (AMD EPYC), summing to 4 s.", "HSE06+SOC single point with band energies, 2 runs (10 atoms, 16 k-points, light settings): 6.9 min (bands at 12 k-points) and 7.8 min (bands at 18 k-points) on 16 vCPUs (AMD EPYC).", "BoltzTraP2, band interpolation and Boltzmann transport, 3 runs (10 atoms, 24 bands): from 34 s to 45 s (both of those: 377 irreducible k-points) on 4 vCPUs (AMD EPYC), summing to 2.0 min.", "Together these used 8.4 vCPU-hours."]}}